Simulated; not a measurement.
{"formula": "C", "crystal": "diamond", "space_group": "Fd-3m", "property": "how much a point defect lowers the lattice thermal conductivity", "of": {"defect": "F on C's site", "site": "8a (0.125, 0.125, 0.125)", "charge": 0, "unpaired_electrons": 1, "guest's_distance_from_that_site_in_r²SCAN_Å": 0.41, "masses_amu": {"F": 19.0, "C": 12.0}, "1e20_per_cm3_as_percent_of_the_atoms": 0.056}, "series": ["Defects on C's site in diamond, at a charge of 0, as scatterers of heat", "F on C's site in diamond, at each charge, as a scatterer of heat", "F on C's site in different crystals, at a charge of 0, as a scatterer of heat"], "method": {"programs": "VASP 6.6.1 for the forces, phono3py 4.13 for three-phonon scattering and the Boltzmann equation, FourPhonon 1.3 for four-phonon scattering, and our own scripts for the sum over the three lowest branches, isotope scattering (by Tamura's formula), relaxations, force constants and T-matrix", "steps": ["The defect's spin and starting structure were taken from a separate search of ours in VASP, among several structures. By that search's energies in r²SCAN, set against HSE06's band edges, this is its stable charge for Fermi levels from 1.19 to 3.63 eV above the valence-band top, in a gap of 5.3 eV.", "It was relaxed in r²SCAN in supercells of 64 and 216 sites, and from r²SCAN's structure in HSE06 and in PBEsol in 64, each at that method's own lattice constants, with its spin held. Since one k-point can distort a defect in the small supercell, r²SCAN relaxed it there with 4 symmetric ones, and the force that one alone then leaves was taken out of the other two methods' relaxations. Its distances and stretching constants are given for the large supercell in r²SCAN, and for the small one in the other two. ", "In each of those, force constants were calculated for the guest and its first neighbours, and for any far-moved or spin-bearing atoms and their neighbours, by moves of ±0.02 Å, with symmetry used for equivalent atoms. In r²SCAN's small supercell that was done for the nearest 17 atoms, out to about the second neighbours, and every method takes the outer ones' part from there. HSE06 and PBEsol take the change from the small supercell to the large one from r²SCAN. Further out, to about 7 Å, the change in the force constants comes from the defect's strain and the pure crystal's third-order constants.", "Each phonon's rate of scattering is the T-matrix's, which holds to all orders for one defect in an endless crystal (after Mingo and others, 2010). It's averaged over the defect's orientations, multiplied by the concentration, and added to the phonon's other rates. A rate that is given for a frequency is a weighted mean over the phonons within about 12% of it, each scaled to it as the fourth power (or within about 20% and as the square, for the pure crystal's). So near a sharp resonance it can be far from the rate at that very frequency. Mass and bonds interfere, so their separate parts don't add up to the whole. A resonance here is a frequency at which one scattering channel's phase shift rises through an odd multiple of π/2, where that channel scatters as strongly as it can. It may be sharp or very broad, and is counted only if the shift goes on by at least 0.1π before it falls back. The shifts are found with the crystal's spectrum smoothed over about 0.2% of its highest frequency, so a resonance that needs a sharper feature of that spectrum, such as a flat band's edge, isn't counted. In 200 tests on coarser grids of frequencies and wavevectors, 96% gave the same result within 3%. In the others the lowest resonance moved by up to 60%, or was found on only one grid.", "The pure crystal was relaxed in each method, at 0 K and with no thermal expansion. HSE06's was relaxed in r²SCAN with the hybrid's change in the forces and stress added, as found in a supercell of 64 atoms.", "Its harmonic force constants come from moving each atom by ±0.02 Å, in r²SCAN in a supercell of 216 atoms. HSE06's and PBEsol's are those, plus the method's own difference from r²SCAN in 64 atoms. Each supercell has one k-point, away from Γ, and a cutoff of 420 eV.", "Its third- and fourth-order constants were fitted to the forces in small, randomly shaken supercells, in r²SCAN and in PBEsol. HSE06 has no fit of its own. It takes r²SCAN's, with the third order multiplied by 1.06, the ratio of the two methods' cubic forces in one shaken supercell.", "The conductivity is the lattice's alone, with three-phonon, four-phonon and natural isotope scattering, and is a mean over directions unless one is named. Relaxation times were summed over a mesh of 29,791 wavevectors, except in the three lowest branches, which our own script summed over 6,000 distinct ones that crowd towards Γ. There the three- and four-phonon rates are interpolated, with the three-phonon ones near Γ calculated on meshes two and four times as fine. For longer waves than were calculated, both are taken to fall as the square of the frequency. What the full solution of the Boltzmann equation adds to the relaxation times' result was taken from a mesh of 9,261 wavevectors, and the tunnelling between branches was added."], "known_error": "This method missed our pass mark against measurements at 300 K. For 11 impurities that give few free carriers, r²SCAN's added thermal resistivity is typically off by a factor of 1.6, either way, where the mark was 1.5. The worst three are off by 2.5 to 3, and the conductivity itself typically by 22%. Of 21 pairs of their samples that differ clearly, 15 are in the right order. A twelfth impurity gave no result. The change in the force constants is cut off beyond the nearest atoms, in every method alike. Against r²SCAN's own forces for a frozen sound wave, on ten dopants, that put the bonds' part of the scattering off by about 10% in the middle of the acoustic band, and by a typical factor of 1.5 (2.7 at worst) at the lowest frequencies tested, either way. Against published calculations of 12 defects, r²SCAN's added resistivity is within 40% for nine. For three shallow dopants it's about two to four times smaller than theirs, which we haven't explained."}, "results": {"r²SCAN": {"mean_conductivity_at_300_K_W_per_m_K": {"pure": 2250, "1e17 per cm³": 2230, "1e18 per cm³": 2100, "1e19 per cm³": 1460, "1e20 per cm³": 595, "1e21 per cm³": 220}, "defects_per_cm3_that_lower_it_by": {"a tenth": 1.6e+18, "half": 2.2e+19}, "with_1e20_defects_per_cm3": {"fall_at_300_K_percent": 74, "added_thermal_resistivity_at_300_K_m_K_per_kW": 1.2, "conductivity_at_300_K_with_part_of_the_scattering_W_per_m_K": {"the change of mass alone": 1530, "the change of the bonds alone": 634}, "other_conductivities_W_per_m_K": {"at 200 K": {"pure": 4770, "with_defects": 1180}, "at 400 K": {"pure": 1540, "with_defects": 480}, "at 600 K": {"pure": 964, "with_defects": 406}, "with boundaries that limit free paths to 20 nm, at 300 K": {"pure": 77.9, "with_defects": 61.5}, "with boundaries that limit free paths to 100 nm, at 300 K": {"pure": 314, "with_defects": 158}, "with boundaries that limit free paths to 1000 nm, at 300 K": {"pure": 1220, "with_defects": 306}}, "below_which_half_of_the_heat_is_carried_by_relaxation_times_at_300_K": {"frequency_THz": {"pure": 14}, "free_path_nm": {"pure": 500}}, "mean_scattering_rates_of_phonons_at_300_K_per_ns": {"4 THz": {"by_the_defects": 0.54, "by_their_mass_alone": 0.015, "by_their_bonds_alone": 0.49, "in_the_pure_crystal": 4.3}, "6 THz": {"by_the_defects": 3.7, "by_their_mass_alone": 0.082, "by_their_bonds_alone": 2.9, "in_the_pure_crystal": 8.7}, "8 THz": {"by_the_defects": 34, "by_their_mass_alone": 0.3, "by_their_bonds_alone": 13, "in_the_pure_crystal": 13}, "12 THz": {"by_the_defects": 160, "by_their_mass_alone": 2.3, "by_their_bonds_alone": 250, "in_the_pure_crystal": 19}, "16 THz": {"by_the_defects": 130, "by_their_mass_alone": 16, "by_their_bonds_alone": 140, "in_the_pure_crystal": 21}, "24 THz": {"by_the_defects": 120, "by_their_mass_alone": 26, "by_their_bonds_alone": 120, "in_the_pure_crystal": 40}}}, "lowest_resonance": {"frequency_THz": 9.3}, "the_guest's_neighbours": [{"to": "1 C", "distance_Å": 1.36, "stretching_constant_eV_per_Å2": 22.8}, {"to": "1 C", "distance_Å": 1.99, "stretching_constant_eV_per_Å2": 6.4}, {"to": "2 C", "distance_Å": 2.01, "stretching_constant_eV_per_Å2": 7.0}], "C's_neighbours_in_the_pure_crystal": [{"to": "4 C", "distance_Å": 1.54, "stretching_constant_eV_per_Å2": 13.8}], "principal_stiffnesses_against_moving_that_atom_alone_eV_per_Å2": {"F": [11.7, 12.3, 40.9], "C in the pure crystal": [46.2, 46.2, 46.2]}}, "HSE06": {"mean_conductivity_at_300_K_W_per_m_K": {"pure": 2510, "1e17 per cm³": 2490, "1e18 per cm³": 2340, "1e19 per cm³": 1620, "1e20 per cm³": 661, "1e21 per cm³": 242}, "defects_per_cm3_that_lower_it_by": {"a tenth": 1.5e+18, "half": 2.1e+19}, "with_1e20_defects_per_cm3": {"fall_at_300_K_percent": 74, "added_thermal_resistivity_at_300_K_m_K_per_kW": 1.1, "conductivity_at_300_K_with_part_of_the_scattering_W_per_m_K": {"the change of mass alone": 1730, "the change of the bonds alone": 703}, "other_conductivities_W_per_m_K": {"at 200 K": {"pure": 5440, "with_defects": 1310}, "at 400 K": {"pure": 1700, "with_defects": 527}, "at 600 K": {"pure": 1060, "with_defects": 445}, "with boundaries that limit free paths to 20 nm, at 300 K": {"pure": 79.3, "with_defects": 62.8}, "with boundaries that limit free paths to 100 nm, at 300 K": {"pure": 323, "with_defects": 163}, "with boundaries that limit free paths to 1000 nm, at 300 K": {"pure": 1300, "with_defects": 319}}, "below_which_half_of_the_heat_is_carried_by_relaxation_times_at_300_K": {"frequency_THz": {"pure": 14}, "free_path_nm": {"pure": 580}}, "mean_scattering_rates_of_phonons_at_300_K_per_ns": {"4 THz": {"by_the_defects": 0.53, "by_their_mass_alone": 0.014, "by_their_bonds_alone": 0.49, "in_the_pure_crystal": 3.3}, "6 THz": {"by_the_defects": 3.7, "by_their_mass_alone": 0.078, "by_their_bonds_alone": 2.9, "in_the_pure_crystal": 6.9}, "8 THz": {"by_the_defects": 34, "by_their_mass_alone": 0.28, "by_their_bonds_alone": 13, "in_the_pure_crystal": 11}, "12 THz": {"by_the_defects": 160, "by_their_mass_alone": 2.2, "by_their_bonds_alone": 250, "in_the_pure_crystal": 17}, "16 THz": {"by_the_defects": 130, "by_their_mass_alone": 15, "by_their_bonds_alone": 140, "in_the_pure_crystal": 19}, "24 THz": {"by_the_defects": 120, "by_their_mass_alone": 25, "by_their_bonds_alone": 130, "in_the_pure_crystal": 38}}}, "lowest_resonance": {"frequency_THz": 9.3}, "the_guest's_neighbours": [{"to": "1 C", "distance_Å": 1.35}, {"to": "1 C", "distance_Å": 1.98}, {"to": "2 C", "distance_Å": 1.99}], "C's_neighbours_in_the_pure_crystal": [{"to": "4 C", "distance_Å": 1.53, "stretching_constant_eV_per_Å2": 15.6}], "principal_stiffnesses_against_moving_that_atom_alone_eV_per_Å2": {"F": [11.9, 12.5, 45.6], "C in the pure crystal": [48.9, 48.9, 48.9]}}, "PBEsol": {"mean_conductivity_at_300_K_W_per_m_K": {"pure": 2220, "1e17 per cm³": 2210, "1e18 per cm³": 2080, "1e19 per cm³": 1440, "1e20 per cm³": 570, "1e21 per cm³": 201}, "defects_per_cm3_that_lower_it_by": {"a tenth": 1.6e+18, "half": 2.2e+19}, "with_1e20_defects_per_cm3": {"fall_at_300_K_percent": 74, "added_thermal_resistivity_at_300_K_m_K_per_kW": 1.3, "conductivity_at_300_K_with_part_of_the_scattering_W_per_m_K": {"the change of mass alone": 1540, "the change of the bonds alone": 604}, "other_conductivities_W_per_m_K": {"at 200 K": {"pure": 4770, "with_defects": 1100}, "at 400 K": {"pure": 1510, "with_defects": 470}, "at 600 K": {"pure": 934, "with_defects": 402}, "with boundaries that limit free paths to 20 nm, at 300 K": {"pure": 79.5, "with_defects": 63.1}, "with boundaries that limit free paths to 100 nm, at 300 K": {"pure": 319, "with_defects": 161}, "with boundaries that limit free paths to 1000 nm, at 300 K": {"pure": 1210, "with_defects": 300}}, "below_which_half_of_the_heat_is_carried_by_relaxation_times_at_300_K": {"frequency_THz": {"pure": 14}, "free_path_nm": {"pure": 490}}, "mean_scattering_rates_of_phonons_at_300_K_per_ns": {"4 THz": {"by_the_defects": 0.72, "by_their_mass_alone": 0.016, "by_their_bonds_alone": 0.65, "in_the_pure_crystal": 4.1}, "6 THz": {"by_the_defects": 5.9, "by_their_mass_alone": 0.088, "by_their_bonds_alone": 4.2, "in_the_pure_crystal": 8.2}, "8 THz": {"by_the_defects": 170, "by_their_mass_alone": 0.32, "by_their_bonds_alone": 24, "in_the_pure_crystal": 13}, "12 THz": {"by_the_defects": 160, "by_their_mass_alone": 2.6, "by_their_bonds_alone": 200, "in_the_pure_crystal": 19}, "16 THz": {"by_the_defects": 130, "by_their_mass_alone": 17, "by_their_bonds_alone": 140, "in_the_pure_crystal": 22}, "24 THz": {"by_the_defects": 110, "by_their_mass_alone": 24, "by_their_bonds_alone": 120, "in_the_pure_crystal": 42}}}, "lowest_resonance": {"frequency_THz": 8.2}, "the_guest's_neighbours": [{"to": "1 C", "distance_Å": 1.39}, {"to": "1 C", "distance_Å": 1.93}, {"to": "1 C", "distance_Å": 1.97}, {"to": "1 C", "distance_Å": 2.01}], "C's_neighbours_in_the_pure_crystal": [{"to": "4 C", "distance_Å": 1.54, "stretching_constant_eV_per_Å2": 14.2}], "principal_stiffnesses_against_moving_that_atom_alone_eV_per_Å2": {"F": [8.8, 10.9, 27.4], "C in the pure crystal": [45.1, 45.1, 45.1]}}}, "agreement": "At 300 K, 1e20 of these defects per cm³ lower the mean conductivity by 74% in r²SCAN, 74% in HSE06 and 74% in PBEsol. So the methods agree closely on the added resistivity, whose largest value is 1.17 times the smallest. Beside that of the C that it replaces, the guest's mean stiffness is 53% lower in r²SCAN, 52% lower in HSE06 and 65% lower in PBEsol. In every method the change of the bonds alone scatters more than that of mass. The lowest resonance is at 9.3 THz in r²SCAN, 9.3 THz in HSE06 and 8.2 THz in PBEsol.", "structure": {"host": {"cell_in_Å": {"r²SCAN": {"a": 3.561}, "HSE06": {"a": 3.543}, "PBEsol": {"a": 3.555}}, "sites_in_r²SCAN": [["C", "8a", 0.125, 0.125, 0.125]], "origin_choice": 2, "starting_structure": "a measured one from the Crystallography Open Database"}, "the_guest's_place_in_r²SCAN_as_fractions_of_the_cell": [0.191, 0.055, 0.19], "nearby_atoms_in_r²SCAN_in_Å_from_the_guest_with_x_along_a_and_y_in_the_plane_of_a_and_b": [["F", 0.0, 0.0, 0.0], ["C", 0.79, -0.78, 0.79], ["C", -1.3, -0.78, -1.29], ["C", 0.8, 1.31, -1.3], ["C", -1.3, 1.31, 0.8], ["C", -0.21, -1.57, 1.59], ["C", 1.58, -1.57, -0.21], ["C", 1.58, 0.23, 1.59], ["C", -0.25, -1.54, -2.03], ["C", -2.03, -1.54, -0.25], ["C", -2.03, 0.27, 1.56], ["C", 1.55, 0.26, -2.03], ["C", -0.25, 2.04, 1.55], ["C", 1.55, 2.04, -0.25], ["C", 0.65, -2.42, -1.11], ["C", -1.12, -2.42, 0.65], ["C", 2.43, -0.64, -1.11], ["C", -1.12, -0.64, 2.44]]}, "notes": {"on all the methods": ["These values are for this defect alone, spread at random, with no clusters or precipitates. The higher concentrations may be far more than the crystal can dissolve.", "Scattering by the defect's spin, or by its hopping between equivalent distortions, is left out.", "In r²SCAN the defect has less symmetry in the small supercell than in the large one. So where HSE06 and PBEsol split neighbours or stiffnesses that are alike in r²SCAN, that's probably their small supercell's doing.", "Spin–orbit coupling is left out.", "In r²SCAN, the added resistivity at 1e20 per cm³ changes by 0.92% without the finest mesh of wavevectors, by relaxation times, and by 0.72% if the second neighbours' own force constants come from the strain alone.", "In the small supercell, one k-point leaves a force of up to 0.23 eV/Å in r²SCAN on the structure that was relaxed with several. So the defect feels its periodic images strongly there, and the other methods' differences from r²SCAN are less sure.", "The pure crystal's own force constants and scattering rates were calculated once beforehand, in 65 core-hours, which the runs below leave out."]}, "run_times": ["r²SCAN relaxation in VASP, 2 runs (64 to 216 atoms): 214 to 648 s each on 32 vCPUs (AMD EPYC, Intel Xeon).", "r²SCAN relaxation in VASP (64 atoms): 45 s on 16 vCPUs (AMD EPYC).", "r²SCAN force constants in VASP, 2 runs (64 atoms): 481 to 1,080 s each on 16 vCPUs (Intel Xeon).", "the change in the force constants, and the supercell's stability, 4 runs: 2 s each on 4 vCPUs (AMD EPYC).", "r²SCAN force constants in VASP, 9 runs (216 atoms): 654 to 2,505 s each on 32 vCPUs (AMD EPYC, Intel Xeon).", "the T-matrix, and the Boltzmann equation in phono3py, 3 runs: 314 to 455 s each on 16 vCPUs (AMD EPYC, Intel Xeon).", "the scattering's phase shifts, for any resonances, 3 runs: 66 to 109 s each on 16 vCPUs (AMD EPYC, Intel Xeon).", "HSE06 relaxation in VASP (64 atoms): 297 s on 16 vCPUs (AMD EPYC).", "HSE06 single point, with the orbitals' phases, in VASP (64 atoms): 95 s on 16 vCPUs (Intel Xeon).", "HSE06 force constants in VASP, 3 runs (64 atoms): 1,142 to 3,072 s each on 16 vCPUs (AMD EPYC).", "PBEsol relaxation in VASP (64 atoms): 106 s on 16 vCPUs (AMD EPYC).", "PBEsol force constants in VASP (64 atoms): 687 s on 16 vCPUs (Intel Xeon)."]}